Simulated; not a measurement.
{"formula": "CuCrO2", "space_group": "P6_3/mmc", "property": "magnetic ordering temperature, exchange couplings and magnons", "method": {"name": "r²SCAN+U (U = 1 eV on Cr) fit to collinear orders' energies, with a classical Monte Carlo", "program": "The DFT code and UppASD 6.0.2", "known_error": "On oxides and fluorides with a U it was mostly too low, and came within a quarter of the measured ordering temperature for 7 of 9 in our first test but only 1 of 11 in a second, where it gave 0.1 to 2 times the measured one, and it was far too high for a ferromagnetic iodide."}, "notes": ["These values belong to the calculated collinear order, which may well not be the real one, and another order would have others.", "The couplings are from the energies of collinear orders, with the relaxed crystal held. 13 runs were made, in cells of up to 32 atoms. The k-meshes have 24 to 128 points. The order's distortion, which is averaged out of the structure, is left out of these runs too. It lowers the calculated order, so the model can understate that order's stability and its ordering temperature.", "The model leaves out anisotropy, which can hold a collinear order against a small gain.", "The Curie–Weiss temperature is much rougher than an ordering temperature, and can have the wrong sign where couplings compete.", "A coupling's neighbours are the number of such pairs that an atom of its first site has, on average.", "With the same couplings, quantum spins S would have mean-field and Curie–Weiss temperatures (S + 1)/S times as large as these classical ones.", "With a U the couplings and magnons may still be too strong. Classical spins order too low, which can hide that in the temperature.", "The remaining notes are on the crystal's structure and ground state.", "In our tests on oxides, the gap in r²SCAN with a U missed measured ones by 0.5 eV on average, and was about as often too wide as too narrow.", "r²SCAN+U can choose the wrong magnetic order, or give one to a crystal that really has none."], "caution": "Some of these results are doubtful; see the notes after them.", "structure": {"cell": {"a": 2.972, "c": 11.398}, "sites": [["Cu", "2c", "1/3", "2/3", 0.25], ["Cr", "2a", 0, 0, 0], ["O", "4f", "1/3", "2/3", 0.0888]], "relaxed_in": "r²SCAN+U (U = 1 eV on Cr)", "starting_structure": "a measured one from the Crystallography Open Database"}, "values": {"neel_temperature_K": null, "mean_field_temperature_K": null, "curie_weiss_temperature_K": -39, "model_keeps_the_order": false, "magnon_bandwidth_meV": null, "mean_spins_with_what_they_induce_μB": {"Cr": 3.0}, "chief_couplings": [{"pair": "Cr–Cr", "distance_Å": 2.97, "neighbours": 6, "spins": "67% opposed", "J_meV": -1.46}, {"pair": "Cr–Cr", "distance_Å": 5.15, "neighbours": 6, "spins": "33% opposed", "J_meV": 0.15}, {"pair": "Cr–Cr", "distance_Å": 5.7, "neighbours": 2, "spins": "opposed", "J_meV": -0.36}, {"pair": "Cr–Cr", "distance_Å": 5.94, "neighbours": 6, "spins": "67% opposed", "J_meV": -0.23}]}, "measured": ["Measured on CuCrO2 (R-3m): Curie-Weiss temperature -211 K (for Cr).", "Measured on CuCrO2 (R-3m): Curie-Weiss temperature -199 K."], "ground_state": {"method": "r²SCAN+U", "program": "dft", "energy_above_hull_meV_per_atom": 0, "magnetic_order": "antiferromagnetic"}, "notes_on_the_results": {"notes": ["They are fitted to E = −Σ J e·e over pairs of unit vectors, so a positive J favours parallel spins. There are 5 couplings, out to 6.4 Å, which take in those of longer bonds. Of the couplings, 1 is too small to tell from none, and taken as none. The fit misses the energies by 0.15 meV per spin, where those energies span 7.3 meV per spin. So large a misfit could hide weak couplings that matter, so the results are rough.", "All of one atom's couplings add up to: Cr +4.41 meV. In such a sum each counts as positive where it favours this order. In the model, parallel spins lie 7.2 meV per spin above this order, with the structure held.", "Cooled in UppASD, the model ends in a spiral or canted state, 1.1 meV per spin below this order. That gain is 34.2% of the cooled state's energy. In that state the Cr–Cr pairs at 2.97 Å that are parallel in this order have a mean cosine of −0.50, and the Cr–Cr pairs at 2.97 Å that are opposed in this order have a mean cosine of −0.50.", "In a classical Monte Carlo (UppASD) the cooled state orders at 16 K, against 26 K in mean field. Since that state isn't the collinear order that was calculated, neither of its temperatures is given as a value.", "The remaining notes are on the crystal's structure and ground state.", "In its magnetic order, a distortion strains the crystal by up to 0.3% and shifts atoms by up to 0.02 Å, which is averaged out in the structure that is given."]}, "run_times": {"this_property": ["r²SCAN+U single point, 13 runs (spin-polarised): from 8 s (8 atoms, 128 k-points) to 38 s (32 atoms, 28 k-points) on 4 vCPUs (AMD EPYC), summing to 5.4 min.", "UppASD, classical Heisenberg Monte Carlo temperature scan with the model's ground state (8 spins and 80 couplings per cell, supercells of some thousands of spins): 30 s on 16 vCPUs (AMD EPYC).", "Together these used 30 vCPU-minutes."]}}